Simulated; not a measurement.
{"formula": "Ba2MnO4", "space_group": "Pnma", "property": "a calculation that gave no result", "of": {"calculation": "magnetocrystalline anisotropy", "settings": {"functional": "r2SCAN", "self-consistent": false}}, "method": {"name": "magnetocrystalline anisotropy, for the crystal as relaxed in r²SCAN+U (U = 1.7 eV on Mn)", "program": "dft"}, "notes": ["The remaining notes are on the crystal's structure and ground state.", "In our tests on oxides, the gap in r²SCAN with a U missed measured ones by 0.5 eV on average, and was about as often too wide as too narrow.", "r²SCAN+U can choose the wrong magnetic order, or give one to a crystal that really has none."], "structure": {"cell": {"a": 7.671, "b": 5.786, "c": 10.495}, "sites": [["Ba", "4c", -0.0003, 0.25, 0.1977], ["Ba", "4c", 0.1417, 0.25, 0.5826], ["Mn", "4c", 0.2119, 0.25, 0.9246], ["O", "4c", 0.3243, 0.25, 0.0789], ["O", "4c", 0.4831, 0.25, 0.6082], ["O", "8d", 0.2014, 0.5, 0.3582]], "relaxed_in": "r²SCAN+U (U = 1.7 eV on Mn)", "starting_structure": "a guess, made by putting other elements into another crystal's structure, and relaxing or resizing it with learned potentials"}, "ground_state": {"method": "r²SCAN+U", "program": "dft", "energy_above_hull_meV_per_atom": 89, "magnetic_order": "antiferromagnetic"}, "notes_on_the_results": {"notes": ["The anisotropy is not settled, since the spins' response to spin–orbit coupling comes out unstable. An unstable response may be the method's fault, or the calculated collinear order may be no minimum.", "The remaining notes are on the crystal's structure and ground state.", "Another structure of this formula, one from the Materials Project in space group I4/mmm, lies 62 meV per atom below the crystal."]}, "run_times": {"this_calculation": ["r²SCAN single point with force-theorem magnetic anisotropy, stopped by an error, 3 runs (28 atoms, 24 k-points, spin-polarised): 2.0 to 3.7 min each on 16 vCPUs (Intel Xeon), summing to 9.2 min."]}}